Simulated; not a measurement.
{"formula": "C22H12S4", "space_group": "C2/c", "property": "effective masses", "method": {"name": "r²SCAN+rVV10 without spin–orbit coupling or phonons, as the bare bands' conductivity masses, averaged over each edge's carriers at 300 K", "program": "The DFT code and BoltzTraP2 26.3.1"}, "notes": ["A carrier's mass is the harmonic mean over directions.", "The distance to the next band is the least at one k-point, among the states within 0.1 eV of the edge.", "A density-of-states mass gives the effective density of states at 300 K, and can lie under the conductivity mass where a band isn't parabolic.", "Values are capped at 50 mₑ. A heavier mass is only rough, and the interpolation's noise can make it far too light.", "Coordinates of k are in the reciprocal axes of the conventional cell."], "caution": "Some of these results are doubtful; see the notes after them.", "values": {"electron_mass_mₑ": 2.8, "electron_masses_by_direction_mₑ": {"along b": 1.3, "along c": 3.1, "normal to the bc plane": "over 50"}, "electron_density_of_states_mass_mₑ": 2.6, "effective_density_of_conduction_states_at_300_K_per_cm3": 1.1e+20, "conduction_bottom_at": "zone-boundary point k = (0.5, 0.5, 0)", "distance_to_the_next_conduction_band_eV": 0.17, "hole_mass_mₑ": 9.8, "hole_masses_by_direction_mₑ": {"at 4° from c": 6.9, "along b": 9.3, "at 4° from the normal to the bc plane": 18}, "hole_density_of_states_mass_mₑ": 5.2, "effective_density_of_valence_states_at_300_K_per_cm3": 3e+20, "valence_top_at": "Γ", "distance_to_the_next_valence_band_eV": 0.0}, "structure": {"cell": {"a": 37.851, "b": 5.803, "c": 7.743, "beta": 93.39}, "sites": [["C", "8f", 0.0062, 0.1011, 0.0337], ["C", "8f", 0.0425, 0.1614, 0.0663], ["C", "8f", 0.0556, 0.3626, 0.1428], ["C", "8f", 0.0928, 0.3609, 0.1615], ["C", "8f", 0.1082, 0.162, 0.1001], ["C", "8f", 0.1459, 0.1644, 0.1122], ["C", "8f", 0.1582, 0.373, 0.1907], ["C", "8f", 0.1707, 0.0055, 0.057], ["C", "8f", 0.1942, 0.4194, 0.2183], ["C", "8f", 0.2065, 0.0539, 0.0821], ["C", "8f", 0.2182, 0.2584, 0.1631], ["H", "8f", 0.0126, 0.2322, 0.4306], ["H", "8f", 0.0388, 0.5006, 0.1845], ["H", "8f", 0.1619, 0.153, 0.4942], ["H", "8f", 0.203, 0.4216, 0.7808], ["H", "8f", 0.2256, 0.068, 0.5373], ["H", "8f", 0.2463, 0.2936, 0.1812], ["S", "8f", 0.0766, 0.0258, 0.5164], ["S", "8f", 0.124, 0.4445, 0.744]], "relaxed_in": "r²SCAN+rVV10", "starting_structure": "a measured one from the Crystallography Open Database"}, "ground_state": {"method": "r²SCAN+rVV10", "program": "dft", "energy_above_hull_meV_per_atom": 182, "magnetic_order": "none"}, "notes_on_the_results": {"notes": ["Electrons, whose edge lies at the zone-boundary point k = (0.5, 0.5, 0): 1.33 mₑ along b, 3.13 along c and 330 normal to the bc plane, with a harmonic mean of 2.79. Their density-of-states mass, with all bands and valleys, is 2.64 mₑ. At the edge's own wavevector, the next band lies 0.38 eV higher. Among the states within 0.1 eV of the edge, that vertical distance falls to about 0.17 eV.", "The remaining notes are on the crystal's structure and ground state.", "In our tests on crystals of molecules, so narrow a gap in r²SCAN+rVV10 was typically 25 to 40% narrower than HSE06's, which may itself be too narrow."], "on_the_method": {"known_error": "We have no test on crystals of molecules or on bands as narrow as its holes', whose masses depend strongly on the functional, and whose real carriers often hop as small polarons."}}, "run_times": {"this_property": ["r²SCAN+rVV10 single point with band energies, 5 runs (76 atoms, 15 k-points): from 26 s (bands at 25 k-points) to 1.9 min (bands at 320 k-points) on 16 vCPUs (Intel Xeon), summing to 6.2 min.", "BoltzTraP2, band interpolation and Boltzmann transport (76 atoms, 4 bands, 225 irreducible k-points): 3 s on 4 vCPUs (AMD EPYC).", "Together these used 99 vCPU-minutes."]}}